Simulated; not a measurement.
{"formula": "BaNb2V2O11", "space_group": "R-3m", "property": "shifts of the vibrations at Γ with pressure", "method": {"name": "harmonic modes at Γ, from force constants by perturbation theory in r²SCAN, in cells with 2% less and more volume, with the shape and atoms relaxed", "program": "The DFT code, with our own scripts for the modes and their slopes", "known_error": "In our tests on 14 insulators without moments, half of 62 measured slopes, all under 10 cm⁻¹ per GPa, were met within 0.4, and nine in ten within 1.1."}, "notes": ["A Grüneisen parameter is −d ln ν/d ln V, and a slope is that times the frequency over the bulk modulus, both at zero pressure and 0 K.", "A line whose frequency is imaginary or zero is given no shift.", "Under 50 cm⁻¹ neither a Grüneisen parameter nor a slope counts as a value, since a small error in the forces can change them much.", "In our tests, two codes' Grüneisen parameters differed by up to 0.15 for lines above 170 cm⁻¹, and mostly by up to 0.4 for those from 90 to 150, and none under 90 was compared. For a line near 90 cm⁻¹ that pressure softens fast, they were −5.9 and −4.4.", "Polar modes are taken at their transverse frequencies.", "A negative frequency is an imaginary one.", "The remaining notes are on the crystal's structure and ground state.", "In our tests on thirteen oxides of pentavalent V, the gap in r²SCAN was from 13% narrower than the measured one to 30% wider, and more often wider."], "caution": "Some of these results are doubtful; see the notes after them.", "structure": {"cell": {"a": 5.556, "c": 28.258}, "sites": [["Ba", "3a", 0, 0, 0], ["Nb", "6c", 0, 0, 0.1306], ["V", "6c", 0, 0, 0.3982], ["O", "6c", 0, 0, 0.3402], ["O", "9d", 0.5, 0, 0.5], ["O", "18h", 0.1616, 0.8384, 0.0831]], "relaxed_in": "r²SCAN", "starting_structure": "a calculated one from the Materials Project"}, "values": {"highest_mode_slope_cm-1_per_GPa": 8.7, "highest_mode_gruneisen_parameter": 0.76, "least_gruneisen_parameter_of_modes_from_50_cm-1": -5.5, "modes": [{"frequency_cm-1": -39, "symmetry": "Eu", "allowed_in": "infrared", "gruneisen_parameter": null, "slope_cm-1_per_GPa": null, "kinetic_energy_and_motion": "O 61%, Ba 33%"}, {"frequency_cm-1": -31, "symmetry": "A1u", "allowed_in": "neither Raman nor infrared", "gruneisen_parameter": null, "slope_cm-1_per_GPa": null, "kinetic_energy_and_motion": "O 100%"}, {"frequency_cm-1": 47, "symmetry": "Eu", "allowed_in": "infrared", "gruneisen_parameter": null, "slope_cm-1_per_GPa": null, "kinetic_energy_and_motion": "O 41%, Nb 32%, Ba 26%"}, {"frequency_cm-1": 110, "symmetry": "A2g", "allowed_in": "neither Raman nor infrared", "gruneisen_parameter": -5.5, "slope_cm-1_per_GPa": -6.7, "kinetic_energy_and_motion": "O 100%; turns VO₄ groups"}, {"frequency_cm-1": 124, "symmetry": "Eu", "allowed_in": "infrared", "gruneisen_parameter": 5.3, "slope_cm-1_per_GPa": 7.4, "kinetic_energy_and_motion": "O 48%, Nb 24%, Ba 16%"}, {"frequency_cm-1": 127, "symmetry": "Eg", "allowed_in": "Raman", "gruneisen_parameter": 2.9, "slope_cm-1_per_GPa": 4.1, "kinetic_energy_and_motion": "O 67%, V 30%; shifts VO₄ groups"}, {"frequency_cm-1": 130, "symmetry": "A2u", "allowed_in": "infrared", "gruneisen_parameter": 6.3, "slope_cm-1_per_GPa": 9.1, "kinetic_energy_and_motion": "Ba 73%, O 16%"}, {"frequency_cm-1": 138, "symmetry": "A1u", "allowed_in": "neither Raman nor infrared", "gruneisen_parameter": -4.5, "slope_cm-1_per_GPa": -6.9, "kinetic_energy_and_motion": "O 100%; turns VO₄ groups"}, {"frequency_cm-1": 172, "symmetry": "Eu", "allowed_in": "infrared", "gruneisen_parameter": 0.45, "slope_cm-1_per_GPa": 0.9, "kinetic_energy_and_motion": "O 93%"}, {"frequency_cm-1": 186, "symmetry": "A1g", "allowed_in": "Raman", "gruneisen_parameter": 1.06, "slope_cm-1_per_GPa": 2.2, "kinetic_energy_and_motion": "V 54%, O 35%; shifts VO₄ groups"}, {"frequency_cm-1": 193, "symmetry": "Eg", "allowed_in": "Raman", "gruneisen_parameter": 1.77, "slope_cm-1_per_GPa": 3.8, "kinetic_energy_and_motion": "O 93%; turns VO₄ groups"}, {"frequency_cm-1": 243, "symmetry": "A2u", "allowed_in": "infrared", "gruneisen_parameter": 0.95, "slope_cm-1_per_GPa": 2.6, "kinetic_energy_and_motion": "Nb 42%, V 32%, O 24%"}, {"frequency_cm-1": 258, "symmetry": "Eu", "allowed_in": "infrared", "gruneisen_parameter": -0.29, "slope_cm-1_per_GPa": -0.8, "kinetic_energy_and_motion": "O 96%"}, {"frequency_cm-1": 311, "symmetry": "Eg", "allowed_in": "Raman", "gruneisen_parameter": 0.89, "slope_cm-1_per_GPa": 3.1, "kinetic_energy_and_motion": "Nb 93%"}, {"frequency_cm-1": 326, "symmetry": "A1g", "allowed_in": "Raman", "gruneisen_parameter": 0.73, "slope_cm-1_per_GPa": 2.6, "kinetic_energy_and_motion": "Nb 55%, O 30%, V 15%"}, {"frequency_cm-1": 340, "symmetry": "Eg", "allowed_in": "Raman", "gruneisen_parameter": 0.24, "slope_cm-1_per_GPa": 0.9, "kinetic_energy_and_motion": "O 96%; bends VO₄ groups"}, {"frequency_cm-1": 343, "symmetry": "A2u", "allowed_in": "infrared", "gruneisen_parameter": -0.56, "slope_cm-1_per_GPa": -2.1, "kinetic_energy_and_motion": "O 72%, Nb 21%"}, {"frequency_cm-1": 373, "symmetry": "Eu", "allowed_in": "infrared", "gruneisen_parameter": 0.05, "slope_cm-1_per_GPa": 0.2, "kinetic_energy_and_motion": "O 99%; bends VO₄ groups"}, {"frequency_cm-1": 397, "symmetry": "A2u", "allowed_in": "infrared", "gruneisen_parameter": 0.36, "slope_cm-1_per_GPa": 1.6, "kinetic_energy_and_motion": "O 95%; bends VO₄ groups"}, {"frequency_cm-1": 412, "symmetry": "Eu", "allowed_in": "infrared", "gruneisen_parameter": 0.22, "slope_cm-1_per_GPa": 1.0, "kinetic_energy_and_motion": "O 73%, V 27%; bends VO₄ groups"}, {"frequency_cm-1": 421, "symmetry": "Eg", "allowed_in": "Raman", "gruneisen_parameter": 0.35, "slope_cm-1_per_GPa": 1.6, "kinetic_energy_and_motion": "O 74%, V 26%; bends VO₄ groups"}, {"frequency_cm-1": 446, "symmetry": "A1g", "allowed_in": "Raman", "gruneisen_parameter": 0.78, "slope_cm-1_per_GPa": 3.9, "kinetic_energy_and_motion": "O 67%, Nb 32%"}, {"frequency_cm-1": 536, "symmetry": "Eu", "allowed_in": "infrared", "gruneisen_parameter": 1.92, "slope_cm-1_per_GPa": 11.5, "kinetic_energy_and_motion": "O 97%; stretches Nb–O"}, {"frequency_cm-1": 711, "symmetry": "Eu", "allowed_in": "infrared", "gruneisen_parameter": 1.0, "slope_cm-1_per_GPa": 7.9, "kinetic_energy_and_motion": "O 64%, V 35%; stretches V–O antisymmetrically"}, {"frequency_cm-1": 719, "symmetry": "Eg", "allowed_in": "Raman", "gruneisen_parameter": 0.96, "slope_cm-1_per_GPa": 7.7, "kinetic_energy_and_motion": "O 63%, V 35%; stretches V–O antisymmetrically"}, {"frequency_cm-1": 812, "symmetry": "A2u", "allowed_in": "infrared", "gruneisen_parameter": 0.75, "slope_cm-1_per_GPa": 6.8, "kinetic_energy_and_motion": "O 84%, V 15%; stretches V–O"}, {"frequency_cm-1": 946, "symmetry": "A1g", "allowed_in": "Raman", "gruneisen_parameter": 0.44, "slope_cm-1_per_GPa": 4.6, "kinetic_energy_and_motion": "O 96%; stretches V–O symmetrically"}, {"frequency_cm-1": 956, "symmetry": "A2u", "allowed_in": "infrared", "gruneisen_parameter": 0.29, "slope_cm-1_per_GPa": 3.1, "kinetic_energy_and_motion": "O 87%; stretches V–O"}, {"frequency_cm-1": 971, "symmetry": "A1g", "allowed_in": "Raman", "gruneisen_parameter": 0.35, "slope_cm-1_per_GPa": 3.8, "kinetic_energy_and_motion": "O 72%, V 27%; stretches V–O antisymmetrically"}, {"frequency_cm-1": 1021, "symmetry": "A2u", "allowed_in": "infrared", "gruneisen_parameter": 0.76, "slope_cm-1_per_GPa": 8.7, "kinetic_energy_and_motion": "O 94%; stretches Nb–O"}], "bulk_modulus_GPa": 90, "percent_change_of_axes_for_1_percent_of_volume": {"a": 0.23, "c": 0.55}}, "ground_state": {"method": "r²SCAN", "program": "dft", "energy_above_hull_meV_per_atom": 0, "magnetic_order": "none"}, "notes_on_the_results": {"notes": ["The lowest frequency is too near zero to tell whether the crystal would distort, since for such a vibration a real one under 60 cm⁻¹ can't be told from an imaginary one.", "Its harmonic spectrum, by frozen waves, has a mode of 40i cm⁻¹ at Γ, so the crystal may distort at 0 K, and all of this is for the undistorted structure."]}, "run_times": {"this_property": ["r²SCAN relaxation in a fixed cell, 5 runs (16 atoms, 196 k-points): from 11 s (2 steps) to 17 s (5 steps) on 16 vCPUs (AMD EPYC), summing to 67 s.", "r²SCAN DFPT Γ-point phonons with their ground state, 3 runs (16 atoms, 64 k-points): 27 to 28 s each on 16 vCPUs (AMD EPYC), summing to 83 s.", "Together these used 40 vCPU-minutes."]}}